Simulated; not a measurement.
{"step": "Mo(N(CH3)2)4* → Mo(CH3NCH2)(N(CH3)2)3* + H*", "face": "tetragonal MoSi₂(112)", "about": "Part of a network of reactions for the thermal atomic layer deposition of MoSi2 on itself. The slab was cut from the crystal at rev-vdW-DF2's lattice (a = 3.215, c = 7.867 Å), and is 8.3 Å thick, with its lowest 57% of atoms held and Si outermost. In rev-vdW-DF2 it had the lowest surface energy of 19 endings of 9 low-index faces that aren't polar, each in its smallest cell, at chemical potentials midway between those of the film's equilibria with its two neighbouring solids. In rev-vdW-DF2's tests of this slab with Cl, CO and an adatom, a finer k-mesh than the energies' moved an energy of adsorption by up to 0.02 eV (1.8%), a wider cell (where the site was the same) by 0.03 eV (2.3%), and more held layers by 0.09 eV (7.4%), where the percentages are of those energies' mean size. Its outer atoms shift off their symmetric places, in patterns that lie within 0.02 eV a cell of one another. The film is taken to be this form of the crystal, though it may grow in another, or be amorphous.", "method": "Plane-wave PAW DFT in our DFT code. rev-vdW-DF2 made the structures and vibrations, from starts that learned potentials proposed, and r²SCAN+rVV10, optB88-vdW and RPBE are single points on those structures. optB88-vdW is close kin to rev-vdW-DF2, so their agreement shows little, and RPBE has no dispersion, so it binds large fragments too weakly. A star marks what is adsorbed. Each fragment is alone in its cell on a clean face, where a film that grows is crowded and rough. Energies are electronic, with no zero-point energy unless they say so. The slab is Mo32Si80, with its lowest 64 atoms held, in a cell of 1.65 nm² by 27.5 Å, with a dipole correction. Its k-mesh is 2×2 shifted for structures and 2×2 shifted for energies, which are extrapolated from a Gaussian smearing of 0.2 eV. Each energy had a search for lower electronic states. rev-vdW-DF2's also tested for a magnet, and the other methods have spin only where it found one. Wavenumbers are with the slab held still, so by the reduced mass the stretch of a bond to one of its atoms is too low, by up to about half where that atom is much the lighter. Reactants and products are each at their lowest found, and apart, from runs that aren't among those timed here. For a metal complex that any cycle doses, a whole silane, H2, O2, O3 and N2O, that is only among the forms in which it lands from the gas. Free molecules and solids were relaxed in rev-vdW-DF2 too, in cells and meshes of their own, and each method has one cutoff for them and the slab. Atoms count as bonded within 1.22 times the sum of their covalent radii plus 0.1 Å, and hollows of different stacking aren't told apart.", "search": "The learned potential PET-MAD began 18 scans and 40 guesses with the bonds half made, and refined the lowest, which it also tried at 24 other places. Another learned potential climbed from 32 copies of the lowest tops. A second search began from a low pose of Mo(N(CH3)2)4* that DFT had relaxed. DFT tried 6 of the lowest paths, and a lower one may exist. Moves between sites and conformers are taken to be faster than the step. One calculator jumped between all these structures, which is the likely cause of any warning on its trajectory's energy.", "known_errors": ["Against 15 barriers of small molecules on Ru, Rh, Ir and NiAl, derived from measurements (three are those of functionals that match molecular beams, one of them RPBE), the mean absolute error was 0.41 eV (46% of the mean size) in rev-vdW-DF2, 0.50 (55%) in r²SCAN+rVV10, 0.35 (39%) in optB88-vdW and 0.16 (18%) in RPBE. On average rev-vdW-DF2 put the 7 from the gas 0.56 eV (77%) too low, the 5 splittings on the surface 0.29 eV (31%) too low and the 3 recombinations 0.28 eV (22%) too high. In rev-vdW-DF2, 29 differences between them of over 0.2 eV (0.87 on average) were 58% off, and 86% had the right sign. So rev-vdW-DF2 missed our pass mark (0.2 eV and 25%, with differences under 50% off and 85% right in sign). RPBE met it. Trends between faces are barely tested. No measured case had a halogen, a precursor or a large ligand, or was on Mo or a silicide.", "In all 26 whole reactions that were checked against tabulated enthalpies (of metal halides, carbonyls and RuO₄), all four methods put the way from the gaseous precursor to the film too far uphill, by a mean 1.6 to 1.9 eV a molecule (47% to 57% of the mean size). Their spread doesn't show this error, and how it's shared among the steps is unknown.", "A random 162 steps were searched again on PET-MAD alone, about three times as hard and from another seed. In rev-vdW-DF2 its top was over 0.1 eV lower (about 14% of a typical barrier) in 24, and that much higher in 11. Only 10 of the lower ones were converged saddles that lead to the products, and those were at most 0.5 eV lower.", "As a test of the program alone, VASP made r²SCAN+rVV10 single points on the same structures for 1099 steps of smaller fragments without spin. Its barriers differed from our DFT code's by a mean 0.004 eV (0.6% of their mean size), and by at most 0.03."], "outcome": "The top is a saddle that was converged on DFT's forces, with a negative curvature along its mode. DFT relaxations from its two sides gave the structures before and after it. Those could stop at 0.05 eV/Å, so either may be a shelf and no true minimum.", "top_above_the_reactants_eV": {"rev-vdW-DF2": 1.21, "r²SCAN+rVV10": 1.2, "optB88-vdW": 1.2, "RPBE": 1.21, "range": "0.01 eV, 1% of their mean size (0.01 eV without RPBE)"}, "top_above_the_free_molecule_eV": {"rev-vdW-DF2": -1.94, "r²SCAN+rVV10": -2.22, "optB88-vdW": -1.99, "RPBE": 0.92, "range": "3.14 eV, 178% of their mean size (0.28 eV without RPBE)", "signs": "differ, but only by RPBE's"}, "reaction_energy_eV": {"rev-vdW-DF2": -0.29, "r²SCAN+rVV10": -0.35, "optB88-vdW": -0.37, "RPBE": -0.3, "range": "0.08 eV, 24% of their mean size (0.08 eV without RPBE)", "signs": "agree"}, "rates": {"about": "By transition-state theory, at kT/h over the highest in free energy of the top and the two sides, with no tunnelling, diffusion or count of equivalent paths. Where two fragments meet, a constant is per site, and is to be multiplied by both coverages. The adsorbate's atoms vibrate harmonically on a rigid slab, with imaginary modes and those under 50 cm⁻¹ raised to that, which understates the entropy of what is loosely bound.", "°C": [200, 300, 400], "forward": {"rev-vdW-DF2_zero_point_change_to_the_top_eV": -0.15, "rev-vdW-DF2_prefactor_over_the_top_at_300_°C_per_s": "8.8e+12", "log10_rate_constant_per_s": {"rev-vdW-DF2": [1.6, 3.6, 5.1], "r²SCAN+rVV10": [1.7, 3.7, 5.1], "optB88-vdW": [1.7, 3.7, 5.1], "RPBE": [1.6, 3.6, 5.0], "range": [0.1, 0.1, 0.1], "range_without_RPBE": [0.1, 0.1, 0.0]}}, "backward": {"rev-vdW-DF2_zero_point_change_to_the_top_eV": 0.0, "rev-vdW-DF2_prefactor_over_the_top_at_300_°C_per_s": "8.6e+12", "log10_rate_constant_per_s": {"rev-vdW-DF2": [-3.2, -0.3, 1.7], "r²SCAN+rVV10": [-3.6, -0.7, 1.3], "optB88-vdW": [-3.9, -0.9, 1.2], "RPBE": [-3.2, -0.4, 1.6], "range": [0.7, 0.6, 0.5], "range_without_RPBE": [0.7, 0.6, 0.5]}}, "from_the_gas": {"about": "Of an ideal gas that is trapped at every collision, and then either leaves or takes this step, on 15 sites a nm².", "collisions_per_site_and_s_at_10_Pa": [4900.0, 4400.0, 4100.0], "log10_chance_per_collision": {"rev-vdW-DF2": [0.0, 0.0, 0.0], "r²SCAN+rVV10": [0.0, 0.0, 0.0], "optB88-vdW": [0.0, 0.0, 0.0], "RPBE": [-20.2, -18.4, -17.1], "range": [20.2, 18.4, 17.1], "range_without_RPBE": [0.0, 0.0, 0.0]}}}, "in_rev-vdW-DF2": {"apart": {"Mo(N(CH3)2)4*": "Mo to 1 Mo and 3 Si; N to 1 Si (×2)", "Mo(CH3NCH2)(N(CH3)2)3*": "Mo to 2 Si; C to 1 Si; N to 1 Si (×2)", "H*": "H to 1 Si"}, "along_the_path": {"before": {"eV_against_the_top_on_the_structures_mesh": -1.2, "parting_C2–H4_Å": 1.11, "bonded": "Mo to 1 Mo and 3 Si; N to 1 Si (×2)"}, "top": {"eV_against_the_top_on_the_structures_mesh": 0.0, "parting_C2–H4_Å": 1.61, "bonded": "Mo to 1 Mo and 3 Si; H to 1 Si; N to 1 Si (×2)"}, "after": {"eV_against_the_top_on_the_structures_mesh": -0.84, "parting_C2–H4_Å": 2.8, "bonded": "Mo to 1 Mo and 3 Si; H to 1 Si; N to 1 Si (×2)"}}, "at_the_top": {"bonds_to_the_slab_Å": {"Mo1–Mo(s)": [2.76], "Mo1–Si(s)": [2.83, 2.9, 3.11], "H4–Si(s)": [1.63], "N24–Si(s)": [1.83], "N33–Si(s)": [1.83]}, "own_bonds_Å": {"Mo1–N6": 2.13, "C2–N6": 1.33, "N6–C7": 1.47, "Mo1–N15": 2.0, "C11–N15": 1.45, "N15–C16": 1.46, "Mo1–N24": 2.34, "C20–N24": 1.48, "N24–C25": 1.48, "Mo1–N33": 2.4, "C29–N33": 1.49, "N33–C34": 1.48}, "bader_charge_e": -1.06, "bader_charges_e": {"Mo1": 1.31, "C2": 0.5, "N6": -1.11, "C7": 0.31, "C11": 0.33, "N15": -1.02, "C16": 0.33, "C20": 0.3, "N24": -1.35, "C25": 0.29, "C29": 0.3, "N33": -1.35, "C34": 0.3}, "work_function_eV": {"clean": 4.59, "with_it": 3.38}, "d_band_centre_of_the_bonded_atoms_when_clean_eV": -0.28, "largest_move_of_a_slab_atom_Å": 0.53, "wavenumbers_cm-1": "765i 52 67 77 95 95 113 125 142 148 153 167 191 214 227 231 234 252 262 268 269 273 294 295 303 311 316 337 354 372 381 422 432 468 491 522 534 541 544 686 795 884 890 918 922 998 1004 1018 1046 1050 1062 1067 1069 1090 1096 1098 1105 1119 1125 1127 1194 1196 1206 1210 1291 1374 1376 1379 1384 1396 1401 1406 1408 1411 1416 1420 1424 1427 1432 1436 1438 1443 1446 1452 1461 1463 1464 1514 2846 2868 2871 2882 2882 2902 2912 2921 2922 2958 2977 2977 2978 2980 2982 2983 3028 3032 3035 3040 3049 3063 3161", "structure_Å": "Mo1 0.00 0.00 1.69; C2 2.95 -0.39 2.60; H3 3.65 -0.63 3.40; H4 3.93 -1.18 1.59; H5 3.13 0.51 2.02; N6 1.69 -0.82 2.70; C7 1.55 -1.95 3.63; H8 2.26 -1.85 4.46; H9 1.75 -2.90 3.12; H10 0.53 -1.98 4.04; C11 -2.29 1.24 3.39; H12 -2.75 1.30 2.39; H13 -2.22 2.27 3.79; H14 -2.97 0.68 4.05; N15 -0.98 0.61 3.33; C16 -0.37 0.64 4.65; H17 -0.36 1.66 5.07; H18 -0.95 0.02 5.37; H19 0.66 0.27 4.63; C20 -2.73 -1.64 2.48; H21 -3.22 -0.76 2.05; H22 -2.60 -1.50 3.56; H23 -3.38 -2.51 2.30; N24 -1.41 -1.87 1.86; C25 -0.97 -3.21 2.30; H26 -1.67 -3.98 1.92; H27 -0.97 -3.26 3.40; H28 0.03 -3.45 1.92; C29 2.18 2.56 2.73; H30 2.14 2.10 3.73; H31 3.13 2.31 2.24; H32 2.18 3.66 2.84; N33 1.00 2.16 1.91; C34 -0.08 3.10 2.28; H35 0.22 4.14 2.06; H36 -1.00 2.88 1.72; H37 -0.28 3.03 3.36; Mo(s) -0.07 0.26 -1.06; Si(s) 0.86 -2.12 -0.42; Si(s) -1.51 -1.73 0.03; Si(s) 1.25 2.07 0.10; Si(s) 4.44 -1.20 0.05"}}, "notes": ["Whatever has over nine atoms other than H is in a wider cell than the rest. Each energy is taken against its own cell's clean slab."], "run_times": ["a search for a fragment's poses with the learned potential PET-MAD (149 atoms): 2,435 s on 16 vCPUs (AMD EPYC).", "a search for a step's saddles with the learned potential PET-MAD, 2 runs (149 atoms): 2,307 to 2,758 s each on 16 vCPUs (AMD EPYC, Intel Xeon).", "rev-vdW-DF2 search for a saddle and its ends in our DFT code, with the learned potential PET-MAD choosing the steps, 3 runs (149 atoms): 2,201 to 12,205 s each on 16 vCPUs (AMD EPYC, Intel Xeon).", "rev-vdW-DF2 relaxation of a slab in our DFT code (112 atoms): 64 s on 16 vCPUs (AMD EPYC).", "rev-vdW-DF2 single point on a slab in our DFT code, with a search for lower electronic states, 3 runs (112 to 149 atoms): 41 to 660 s each on 16 vCPUs (AMD EPYC, Intel Xeon).", "r²SCAN+rVV10 single point on a slab in our DFT code, with a search for lower electronic states, 2 runs (112 to 149 atoms): 120 to 168 s each on 16 vCPUs (AMD EPYC).", "optB88-vdW single point on a slab in our DFT code, with a search for lower electronic states, 2 runs (112 to 149 atoms): 40 to 52 s each on 16 vCPUs (AMD EPYC).", "RPBE single point on a slab in our DFT code, with a search for lower electronic states, 2 runs (112 to 149 atoms): 36 to 81 s each on 16 vCPUs (AMD EPYC, Intel Xeon).", "searches for saddles and their ends with a learned potential, and not DFT (149 atoms): 33 s on one shared H100.", "rev-vdW-DF2 force constants of an adsorbate by finite differences in our DFT code, 7 runs (149 atoms): 1,390 to 4,862 s each on 16 vCPUs (AMD EPYC, Intel Xeon)."]}